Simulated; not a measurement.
{"formula": "EuY3", "space_group": "Imm2", "property": "magnetic ground state among collinear orders", "method": {"name": "r²SCAN", "program": "dft", "known_error": "On compounds whose moments are Eu's in our tests, it told rightly whether a magnet has a net moment or is an antiferromagnet in 40 of 65, gave a net moment to 25 of the 51 antiferromagnets, and gave moments to all 6 that have no magnetic order. Its competing phases and elements may have used any of our builds. Put on one zero, their energies agreed within 0.13 meV per atom in nine of ten, but about one magnetic run in fifty ended in another state."}, "notes": ["The moments are spins alone, and a site's is that within a sphere whose radius is about 0.4 of its atom's shortest bond.", "A label such as Y1 counts that element's sites, in the structure's order.", "r²SCAN puts Eu's filled 4f levels too high, which narrows the gap of a compound of divalent Eu or closes it, and its volume can be 5% too small.", "r²SCAN can give a metal moments that are too large, or that the real one lacks, and can choose the wrong order."], "caution": "Some of these results are doubtful; see the notes after them.", "structure": {"cell": {"a": 3.687, "b": 11.792, "c": 6.419}, "sites": [["Eu", "2a", 0, 0, 0], ["Y", "2b", 0, 0.5, -0.0009], ["Y", "4d", 0, 0.2484, 0.3322]], "relaxed_in": "r²SCAN", "starting_structure": "a calculated one from the Alexandria database"}, "values": {"magnetic_order": "antiferromagnetic", "kind_of_order_is_decided_in_this_method": true, "net_moment_μB_per_formula_unit": 0.0, "site_moments_μB": {"Eu": [7.13, -7.13], "Y1": [0.35, -0.35], "Y2": [0.39, -0.39, 0.24, -0.24]}, "list_of_orders": [{"order": "the ground state's order (spins opposed in half of the Y1–Y2 pairs at 3.65 Å, none of the Y1–Y1 pairs at 3.67 Å and all at 7.03 Å)", "energy_meV_per_magnetic_atom": -41}, {"order": "parallel spins (0.4 μB on Y)", "energy_meV_per_magnetic_atom": 0}, {"order": "spins opposed in none of the Y1–Y1 pairs at 3.67 Å and all at 7.03 Å (0.4 μB on only 1/3 of the Y)", "energy_meV_per_magnetic_atom": 46}]}, "ground_state": {"method": "r²SCAN", "program": "dft", "energy_above_hull_meV_per_atom": 26}, "notes_on_the_results": {"notes": ["By their coarse meshes of k-points, the list's energies can be several meV off.", "Learned potentials relaxed some other structures of this formula and put them higher, and DFT didn't calculate them, so one may still be lower.", "Spins are parallel out to 6.42 Å, and opposed in all of the Eu–Eu pairs at 6.96 Å and in none at 7.37 Å. The spins form alternating (010) layers, 5.9 Å apart.", "This is the lowest state found from 13 collinear starts. The list's distances and energies, per Eu, are from rougher runs with fewer k-points, on the structure relaxed from parallel spins. With the two compared states relaxed and with the full k-points, this state lies 54 meV per Eu below parallel spins. The list leaves out further states, from +191 up.", "In its magnetic order, a distortion shifts atoms by up to 0.03 Å, which is averaged out in the structure that is given."]}}